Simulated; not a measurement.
{"property": "hyperfine couplings of a paramagnetic defect, as ESR and ENDOR would see them", "host": "α-quartz SiO₂", "formula": "SiO2", "defect": "a vacancy of O next to a vacancy of Si", "symbol": "v_O–v_Si", "charge": -1, "spin_S": "1/2", "method": "Every coupling is calculated by DFT, and not measured, in the plane-wave PAW program VASP 6.6.1 (a patched build), with the tensors as in Szász, Hornos, Marsman and Gali (Phys. Rev. B 88, 075202). Each is under its method's name: the screened hybrid HSE06; DD-PBE0, an unscreened hybrid with a share of 1/ε∞ = 0.417 of exact exchange (with ε∞ from r²SCAN in our DFT code); the meta-GGA r²SCAN; or the GGA PBEsol. With less exact exchange a trapped carrier tends to spread further. The cell has 144 sites, on r²SCAN's lattice from our DFT code, with the Γ point alone, a cutoff of 400 eV and the PAW files O and Si_GW. The starting structure and the spin came from an earlier search over sites, shapes and spins, in r²SCAN and HSE06 in our DFT code. HSE06 relaxed it at that spin, aiming at forces under 0.05 eV/Å. Each method was then made self-consistent at that one structure and spin, from HSE06's orbitals. The contact term includes VASP's perturbative term for the core's polarisation at O, which VASP finds with a GGA's potential in every method. It leaves out the frozen core's polarisation at Si. The calculation is scalar-relativistic, with no spin–orbit coupling, and so has no g shift and no orbital term. It has no vibrations either. Nuclear spins, moments and abundances are from EasySpin's table, after Stone (IAEA INDC(NDS)-0658 and 0650).", "lab_check": "For nuclei other than transition-metal guests' own, the method passed its check against 73 measured couplings of 45 centres: HSE06's median error in a coupling's size was 7%, with 65 within 30%. DD-PBE0's was 7%, r²SCAN's 10% and PBEsol's 19%. HSE06's median error in 16 measured quadrupole couplings' sizes was 8%, and 58 of 71 centres had the point group of their source's model. Signs weren't checked, and many of the measured values were read from abstracts or from others' tables. Another 8 measured centres have no finished calculation.", "known_error": "In tests in HSE06 on a few centres, the largest coupling of the atom with the most spin changed by up to 7% in a cell twice as large (5 centres, in SiC, AlN, Si₃N₄ and HfO₂), by up to 3% with a higher cutoff and finer grids (9 centres), and by under 1% when relaxed further (10). In the first two of those tests, weaker couplings changed by up to 11% and 6%. All of those were at the Γ point. For five more centres in smaller cells of InGaZnO₄, In₂O₃ and ZnO, three of them at a mean-value point, the higher cutoff and finer grids changed none by over 4%. In narrower gaps the spin reaches further, and the errors are larger: for Se⁺ in Si, in PBEsol, 512 sites on a mesh changed the nearest Si's coupling by about 20%, and a weaker one by over a factor of two. Each PAW file was tested on a few small radicals or free ions, against all-electron X2C in PySCF in the same functional, with the coupling's operator by our own code. Each isotope below has VASP's error in a for the worst test with s-like spin, and for the worst with pure p or d spin, whose a comes from polarisation alone, where there was such a test. Those errors are percentages of the all-electron HSE06 value, and a positive one lies on the side away from zero. With p or d spin, much of r²SCAN's and PBEsol's difference from HSE06 in a is this error in the core's treatment, so b and the atoms' spins compare the functionals more fairly. The field gradients weren't tested in that way. Quadrupole couplings of B, Zn, Ga, Ge and In may be somewhat off. Searching 61 defects again, with three times the random moves, found a lower state at 7 of their 183 stable charges (4%).", "definitions": "Couplings are for H = S·A·I, with the state's whole spin S, and include the sign of the isotope's magnetic moment. The isotropic part a is the contact term. The axial part b is half of the dipolar principal value of largest size, so an axial tensor has a + 2b along its axis and a − b across it. At g = 2, 28.0 MHz splits a line by 1 mT. Vzz is the electric field gradient's principal value of largest size, and η is |Vxx − Vyy|/|Vzz|. In the methods other than HSE06, b and Vzz are from the principal values whose axes lie nearest to HSE06's. An atom's spin is the net spin, in electrons, of all the space that is nearer to it than to any other atom, so a vacancy's is shared among its neighbours. The parts by angular momentum are those within its PAW sphere, which misses much of a diffuse orbital and can take in some of a neighbour's. Places are in Å from the defect's middle. They and the axes are in the Cartesian frame of the primitive cell below. A small v is a vacancy.", "structure_in_HSE06": {"in_words": "One O lies between the sites, with 2 Si at 1.67 Å. A 2-fold site of O is empty, 1.34 Å from the O. A 2-fold site of O is empty, 1.76 Å from the O. A 4-fold site of Si is empty, 1.70 Å from the O. A host's atom between the sites, with an empty site beside it, has sometimes just swung aside, with its bonds whole.", "atoms_as_element_x_y_z_spin": ["O -0.01 -0.83 -0.02 0.00", "Si -0.62 -1.41 -1.45 0.00", "O 0.72 1.51 -1.30 0.49", "O -0.73 1.93 0.61 0.47", "Si 0.99 -1.33 1.22 0.00", "O 2.30 -0.63 2.02 0.00", "O -1.87 -0.83 -2.41 0.00", "Si 3.43 -1.05 3.16 0.00", "O 4.85 -1.37 2.45 0.00"]}, "spin_on_all_atoms_by_element": {"HSE06": {"O": 0.99, "Si": 0.01}, "DD-PBE0": {"O": 0.99, "Si": 0.01}, "r²SCAN": {"O": 0.98, "Si": 0.01}, "PBEsol": {"O": 0.97, "Si": 0.03}}, "isotopes": {"¹⁷O": {"I": "5/2", "γ/2π_MHz/T": -5.774, "Q_barn": -0.0256, "natural_abundance_percent": 0.038, "tests_on_radicals": {"with s-like spin": {"all_electron_a_in_HSE06_MHz": -275, "VASP's_error_percent": {"HSE06": 3, "r²SCAN": 15, "PBEsol": 6}}, "with pure p spin": {"all_electron_a_in_HSE06_MHz": -58.8, "VASP's_error_percent": {"HSE06": 5, "r²SCAN": 69, "PBEsol": 19}}, "VASP's_error_in_b_in_HSE06_percent": 2}}, "²⁹Si": {"I": "1/2", "γ/2π_MHz/T": -8.465, "natural_abundance_percent": 4.6832, "tests_on_radicals": {"with s-like spin": {"all_electron_a_in_HSE06_MHz": -416, "VASP's_error_percent": {"HSE06": 1, "r²SCAN": -5, "PBEsol": 2}}, "with pure p spin": {"all_electron_a_in_HSE06_MHz": -145, "VASP's_error_percent": {"HSE06": 3, "r²SCAN": -15, "PBEsol": 8}}, "VASP's_error_in_b_in_HSE06_percent": -1}}}, "about_the_shells": "No symmetry was imposed on the runs. The approximate point group has those of the crystal's operations that keep the nearby atoms within 0.07 Å (0.2 Å in a flexible network, if its bonds match), and the main spins and their couplings within 15%, in HSE06 or on a mesh if one was run. Spins and tensors are averaged over it, since the supercell and its k-point often have less symmetry than the defect. Where they split like nuclei by more than that, the group found is too low. A shell is the nuclei of one element that lie about as far from the defect's middle and whose principal values match within about 5% of the largest, by symmetry or by chance. Its values are their mean, and its place, neighbours and axis are those of one of them. Only the defect's own atoms, those with the most spin and the most strongly coupled are given, and none that lies nearly as close to the defect's image in the next cell. The values are for one frozen structure, whose spin can be gathered on fewer atoms than ESR finds. A real centre that hops or tunnels between like distortions shows their average, and one on another of the host's sites may differ.", "approximate_point_group": "C1", "shells": [{"nucleus": "¹⁷O", "count": 1, "role": "the defect's own", "place_Å": "-0.01 -0.83 -0.02", "from_the_nearest_atom_with_the_most_spin_Å": 2.77, "neighbours": "2 Si at 1.67 Å", "spin_on_each_atom": {"HSE06": -0.001, "DD-PBE0": -0.002, "r²SCAN": -0.002, "PBEsol": -0.001}, "isotropic_a_MHz": {"HSE06": 1.13, "DD-PBE0": 1.23, "r²SCAN": 1.48, "PBEsol": 1.08}, "core's_part_of_a_in_HSE06_MHz": -0.03, "axial_b_MHz": {"HSE06": -0.23, "DD-PBE0": -0.23, "r²SCAN": -0.2, "PBEsol": -0.25}, "principal_values_in_HSE06_MHz": [1.52, 1.2, 0.66], "axis_of_b_in_HSE06": "-0.08 0.99 -0.06", "quadrupole_coupling_eQVzz/h_MHz": {"HSE06": -8.12, "DD-PBE0": -8.22, "r²SCAN": -7.94, "PBEsol": -7.75}, "η_in_HSE06": 0.1}, {"nucleus": "¹⁷O", "count": 1, "place_Å": "-0.73 1.93 0.61", "from_the_nearest_atom_with_the_most_spin_Å": 2.43, "neighbours": "1 Si at 1.60 Å", "spin_on_each_atom": {"HSE06": 0.471, "DD-PBE0": 0.469, "r²SCAN": 0.467, "PBEsol": 0.458}, "spin_in_its_sphere_in_HSE06": {"s": 0.013, "p": 0.391}, "isotropic_a_MHz": {"HSE06": -79.2, "DD-PBE0": -95.7, "r²SCAN": -98.4, "PBEsol": -58.6}, "core's_part_of_a_in_HSE06_MHz": 61.2, "axial_b_MHz": {"HSE06": -72.7, "DD-PBE0": -73.8, "r²SCAN": -71.4, "PBEsol": -67.4}, "principal_values_in_HSE06_MHz": [-225, -7.34, -5.71], "axis_of_b_in_HSE06": "0.72 0.27 -0.64", "quadrupole_coupling_eQVzz/h_MHz": {"HSE06": -7.49, "DD-PBE0": -7.66, "r²SCAN": -7.22, "PBEsol": -6.92}, "η_in_HSE06": 0.61}, {"nucleus": "¹⁷O", "count": 1, "role": "the one with the most spin in HSE06", "place_Å": "0.72 1.51 -1.30", "neighbours": "1 Si at 1.59 Å", "spin_on_each_atom": {"HSE06": 0.491, "DD-PBE0": 0.513, "r²SCAN": 0.482, "PBEsol": 0.465}, "spin_in_its_sphere_in_HSE06": {"s": 0.011, "p": 0.404}, "isotropic_a_MHz": {"HSE06": -63.5, "DD-PBE0": -78.5, "r²SCAN": -84.8, "PBEsol": -44.6}, "core's_part_of_a_in_HSE06_MHz": 63.8, "axial_b_MHz": {"HSE06": -75.8, "DD-PBE0": -80.5, "r²SCAN": -74.0, "PBEsol": -68.5}, "principal_values_in_HSE06_MHz": [-215, 13.4, 11.2], "axis_of_b_in_HSE06": "-0.50 0.41 0.76", "quadrupole_coupling_eQVzz/h_MHz": {"HSE06": -7.77, "DD-PBE0": -8.35, "r²SCAN": -7.49, "PBEsol": -7.02}, "η_in_HSE06": 0.7}, {"nucleus": "²⁹Si", "count": 1, "place_Å": "1.31 2.85 -1.91", "from_the_nearest_atom_with_the_most_spin_Å": 1.59, "neighbours": "4 O at 1.59 to 1.65 Å", "spin_on_each_atom": {"HSE06": 0.005, "DD-PBE0": 0.002, "r²SCAN": 0.006, "PBEsol": 0.011}, "spin_in_its_sphere_in_HSE06": {"s": -0.003, "p": -0.001, "d": 0.007}, "isotropic_a_MHz": {"HSE06": 24.3, "DD-PBE0": 28.6, "r²SCAN": 24.1, "PBEsol": 20.6}, "axial_b_MHz": {"HSE06": -1.68, "DD-PBE0": -1.58, "r²SCAN": -1.78, "PBEsol": -1.98}, "principal_values_in_HSE06_MHz": [27.2, 24.9, 21.0], "axis_of_b_in_HSE06": "-0.05 0.97 0.24"}, {"nucleus": "¹⁷O", "count": 1, "place_Å": "-2.17 2.76 2.65", "from_the_nearest_atom_with_the_most_spin_Å": 5.05, "neighbours": "2 Si at 1.60 to 1.65 Å", "spin_on_each_atom": {"HSE06": 0.018, "DD-PBE0": 0.015, "r²SCAN": 0.023, "PBEsol": 0.028}, "spin_in_its_sphere_in_HSE06": {"s": 0.002, "p": 0.016}, "isotropic_a_MHz": {"HSE06": -12.7, "DD-PBE0": -11.5, "r²SCAN": -15.5, "PBEsol": -14.7}, "core's_part_of_a_in_HSE06_MHz": 2.48, "axial_b_MHz": {"HSE06": -3.48, "DD-PBE0": -2.99, "r²SCAN": -4.2, "PBEsol": -4.66}, "principal_values_in_HSE06_MHz": [-19.7, -9.3, -9.17], "axis_of_b_in_HSE06": "-0.27 0.62 0.74", "quadrupole_coupling_eQVzz/h_MHz": {"HSE06": -5.99, "DD-PBE0": -6.1, "r²SCAN": -5.71, "PBEsol": -5.64}, "η_in_HSE06": 0.05}, {"nucleus": "²⁹Si", "count": 1, "place_Å": "-0.92 3.13 1.64", "from_the_nearest_atom_with_the_most_spin_Å": 3.74, "neighbours": "4 O at 1.60 to 1.65 Å", "spin_on_each_atom": {"HSE06": 0.008, "DD-PBE0": 0.005, "r²SCAN": 0.008, "PBEsol": 0.012}, "spin_in_its_sphere_in_HSE06": {"s": -0.001, "p": 0.001, "d": 0.007}, "isotropic_a_MHz": {"HSE06": 9.78, "DD-PBE0": 13.1, "r²SCAN": 9.87, "PBEsol": 6.72}, "axial_b_MHz": {"HSE06": -3.28, "DD-PBE0": -3.23, "r²SCAN": -3.28, "PBEsol": -3.32}, "principal_values_in_HSE06_MHz": [13.3, 12.9, 3.22], "axis_of_b_in_HSE06": "0.27 0.92 0.28"}, {"nucleus": "¹⁷O", "count": 1, "place_Å": "2.83 2.65 -2.54", "from_the_nearest_atom_with_the_most_spin_Å": 2.7, "neighbours": "2 Si at 1.60 to 1.65 Å", "spin_on_each_atom": {"HSE06": 0.009, "DD-PBE0": 0.007, "r²SCAN": 0.011, "PBEsol": 0.013}, "spin_in_its_sphere_in_HSE06": {"s": 0.001, "p": 0.007}, "isotropic_a_MHz": {"HSE06": -5.69, "DD-PBE0": -5.0, "r²SCAN": -7.26, "PBEsol": -7.19}, "core's_part_of_a_in_HSE06_MHz": 1.16, "axial_b_MHz": {"HSE06": -1.72, "DD-PBE0": -1.56, "r²SCAN": -2.04, "PBEsol": -2.17}, "principal_values_in_HSE06_MHz": [-9.12, -4.08, -3.87], "axis_of_b_in_HSE06": "0.65 0.75 -0.15", "quadrupole_coupling_eQVzz/h_MHz": {"HSE06": -5.69, "DD-PBE0": -5.79, "r²SCAN": -5.44, "PBEsol": -5.37}, "η_in_HSE06": 0.13}, {"nucleus": "²⁹Si", "count": 1, "place_Å": "-3.55 2.86 3.45", "from_the_nearest_atom_with_the_most_spin_Å": 6.52, "neighbours": "4 O at 1.60 to 1.62 Å", "spin_on_each_atom": {"HSE06": 0.001, "DD-PBE0": 0.001, "r²SCAN": 0.001, "PBEsol": 0.002}, "spin_in_its_sphere_in_HSE06": {"p": 0.001}, "isotropic_a_MHz": {"HSE06": -1.57, "DD-PBE0": -1.09, "r²SCAN": -1.94, "PBEsol": -2.44}, "axial_b_MHz": {"HSE06": -0.42, "DD-PBE0": -0.37, "r²SCAN": -0.47, "PBEsol": -0.52}, "principal_values_in_HSE06_MHz": [-2.42, -1.19, -1.11], "axis_of_b_in_HSE06": "0.90 0.13 -0.42"}], "agreement_between_methods": {"about": "Each is against HSE06. The overlap is 1 − Σ|s − s′|/Σ(|s| + |s′|) over all atoms, and is 1 where their spins are the same. The counts and the mean are over the shells above that have a principal value of 5 MHz or more in HSE06, and the mean is of the changes' sizes, in the principal value whose axis lies nearest to that of HSE06's largest.", "DD-PBE0": {"overlap_of_the_atoms'_spins": 0.98, "shells_with_the_same_sign_of_a": "6 of 6", "same_strongest_shell": true, "mean_change_in_the_largest_principal_value_percent": 13}, "r²SCAN": {"overlap_of_the_atoms'_spins": 0.99, "shells_with_the_same_sign_of_a": "6 of 6", "same_strongest_shell": true, "mean_change_in_the_largest_principal_value_percent": 10}, "PBEsol": {"overlap_of_the_atoms'_spins": 0.96, "shells_with_the_same_sign_of_a": "6 of 6", "same_strongest_shell": true, "mean_change_in_the_largest_principal_value_percent": 18}}, "host_crystal": {"space_group": "P3_221", "primitive_cell_Å": ["4.9192 0.0000 0.0000", "-2.4596 4.2602 0.0000", "0.0000 0.0000 5.4160"], "supercell_matrix": [[-2, 1, 0], [-2, -3, 0], [2, 1, 2]], "nearest_image_Å": 13}, "run_times": ["a rough start in PBEsol or PBEsol+U, an HSE06 relaxation, and the couplings in HSE06 and then in the three other methods, in VASP (142 atoms): 4,191 s on 16 vCPUs (AMD EPYC)."]}